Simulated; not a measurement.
{"formula": "Na3PdAs3", "space_group": "C2/m", "property": "relaxed structure and formation energy", "method": {"name": "r²SCAN", "program": "dft", "known_error": "On compounds other than oxides and halides in our tests, it missed measured formation enthalpies by 0.06 eV per atom and volumes by 1.6% on average. Its competing phases and elements may have used any of our builds. Put on one zero, their energies agreed within 0.13 meV per atom in nine of ten, but about one magnetic run in fifty ended in another state."}, "notes": ["The hull is built from a list of measured and predicted phases of these elements, in the same method. Most of those were relaxed by a learned potential and then loosely by DFT, which in a few left the potential's cell as it was.", "In our tests the cohesive energies of 22 transition metals missed by 0.4 eV per atom on average, and a compound carries its elements' errors in proportion.", "The states at the Fermi level are averaged over about 0.1 eV.", "A label such as Na1 counts that element's sites, in the structure's order.", "The formation energy is relative to bcc Na, fcc Pd (ferromagnetic in r²SCAN, unlike the real metal; the moments lower that metal by about 10 meV per Pd atom) and black As (not its usual form).", "Our list of phases has no other structure of this formula, so none was compared."], "structure": {"cell": {"a": 10.569, "b": 4.431, "c": 13.506, "beta": 110.82}, "sites": [["Na", "4i", 0.0225, 0, 0.3722], ["Na", "4i", 0.1016, 0, 0.9189], ["Na", "4i", 0.2441, 0, 0.2279], ["Pd", "4i", 0.2532, 0, 0.5924], ["As", "4i", 0.3756, 0, 0.4602], ["As", "4i", 0.3929, 0, 0.9235], ["As", "4i", 0.4581, 0, 0.7668]], "relaxed_in": "r²SCAN", "before_relaxation": {"source": "a calculated one from the Alexandria database", "space_group": "C2/m", "cell": {"a": 10.689, "b": 4.48, "c": 13.662, "beta": 110.85}, "sites": [["Na", "4i", 0.0223, 0, 0.3721], ["Na", "4i", 0.1021, 0, 0.9187], ["Na", "4i", 0.2449, 0, 0.228], ["Pd", "4i", 0.2526, 0, 0.5936], ["As", "4i", 0.3744, 0, 0.4608], ["As", "4i", 0.3925, 0, 0.9236], ["As", "4i", 0.4574, 0, 0.7662]]}}, "values": {"formation_energy_eV_per_atom": -0.508, "energy_above_hull_meV_per_atom": 43, "cohesive_energy_eV_per_atom": 2.78, "band_gap_eV": 0.0, "states_at_fermi_level_per_eV_per_atom": 0.3, "unenhanced_sommerfeld_coefficient_mJ_per_K2_per_mol_of_atoms": 0.71, "density_g_per_cm3": 4.5, "volume_Å3_per_atom": 21.12, "magnetic_order": "none", "dimensions_of_bonding": 3, "is_polar": false, "nearest_neighbours_Å": {"As–As": 2.45, "Pd–As": 2.55, "Na–As": 2.95}, "neighbours": {"Na1": "6 As (2 at 2.96, 2 at 3.08 and 2 at 3.17 Å) and 4 Pd (1 at 3.10, 1 at 3.12 and 2 at 3.15 Å) [1 more As at 3.49 Å]", "Na2": "7 As (2 at 3.04, 3 at 3.06 and 2 at 3.14 Å)", "Na3": "6 As at 2.95 to 3.12 Å and 2 Pd at 3.28 Å", "Pd": "4 As (1 at 2.55 and 3 at 2.57 Å) and 6 Na at 3.10 to 3.28 Å", "As1": "1 As at 2.46 Å, 3 Pd (1 at 2.55 and 2 at 2.57 Å) and 5 Na (1 at 2.95, 2 at 3.08 and 2 at 3.17 Å)", "As2": "2 As at 2.45 and 2.46 Å (106° apart) and 7 Na (2 at 3.01, 3 at 3.06 and 2 at 3.14 Å)", "As3": "1 As at 2.45 Å, 1 Pd at 2.57 Å (As–As–Pd 113°) and 7 Na at 2.96 to 3.12 Å"}, "shortest_distances_of_other_pairs_Å": {"Pd–Pd": 3.32, "Na–Na": 3.48}, "lowest_mixture_of_other_formulas": [{"formula": "Na2PdAs2", "space_group": "P2_1/c", "share_of_atoms": 0.714, "formation_energy_eV_per_atom": -0.564, "structure_is_from": "our own calculations"}, {"formula": "NaAs", "space_group": "P2_1/c", "share_of_atoms": 0.286, "formation_energy_eV_per_atom": -0.516, "structure_is_from": "the Materials Project"}], "energy_above_that_mixture_meV_per_atom": 43}, "notes_on_the_results": {"notes": ["DFT reaches this structure both by itself and after a learned potential has taken the relaxation's first steps. No distortion of lower symmetry was looked for, except any that an order of spins or orbitals brings, so the crystal may be unstable against one.", "Through its 6 As, Na1 shares faces with 3 Na, edges with 6 Na and 4 Pd, and corners with 6 Na (Na–As–Na 134 to 148°) and 6 Pd. Through its 7 As, Na2 shares faces with 4 Na, edges with 10 Na, and corners with 8 Na and 2 Pd. Through its 6 As, Na3 shares a face with 1 Na, edges with 10 Na and 2 Pd, and corners with 10 Na (Na–As–Na 134 to 153°) and 2 Pd. Through its 4 As, Pd shares edges with 6 Na and 2 Pd, and corners with 10 Na and 2 Pd (Pd–As–Pd 119°).", "No lower state came from starting with parallel or opposed spins."]}, "run_times": {"relaxation_and_ground_state": ["The learned potential PET-MAD, first guess at the structure, which DFT may not use (14 atoms): 14 s on 4 vCPUs (AMD EPYC).", "r²SCAN single point, 12 runs: from 10 s (14 atoms, 160 k-points, light settings) to 88 s (28 atoms, 80 k-points, spin-polarised, light settings) on 4 vCPUs, summing to 10 min.", "r²SCAN relaxation, 2 runs (14 atoms): 12 s (54 k-points, 5 steps) and 38 s (144 k-points, 6 steps) on 4 vCPUs.", "r²SCAN single point with band energies (14 atoms, 144 k-points, bands at 236 k-points): 1.9 min on 4 vCPUs (Intel Xeon Platinum 8375C).", "Together these used 52 vCPU-minutes."]}}